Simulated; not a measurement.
{"formula": "Cu2Ti3Nb(PO4)6", "space_group": "R3", "property": "effective masses", "method": {"name": "r²SCAN+U without spin–orbit coupling or phonons, as the bare bands' conductivity masses, averaged over each edge's carriers at 300 K", "program": "The DFT code and BoltzTraP2 26.3.1"}, "notes": ["A carrier's mass is the harmonic mean over directions.", "The distance to the next band is the least at one k-point, among the states within 0.1 eV of the edge.", "A density-of-states mass is that of one band with both spins which would hold as many carriers.", "The moments are held in their order, which a real crystal may have lost at 300 K. Another order, even of nearly the same energy, can halve or double a heavy mass.", "Values are capped at 50 mₑ. A heavier mass is only rough, and the interpolation's noise can make it far too light.", "These masses can depend strongly on the U, and with the same U two codes differed by a quarter in one of our tests. Real carriers in such a crystal may hop as small polarons, which are left out.", "Coordinates of k are in the reciprocal axes of the conventional cell.", "The remaining notes are on the crystal's structure and ground state.", "r²SCAN binds monovalent Cu in oxides too weakly against divalent Cu and the metal, by about 0.1 eV for each Cu atom in our test against measurement. So it makes Cu₂O unstable against CuO and Cu, though the real one is stable.", "r²SCAN+U can choose the wrong magnetic order, or give one to a crystal that really has none.", "A U can give moments to a compound with one d electron that really has none, as it does the metal SrVO₃, and VO₂, whose ions really pair."], "caution": "Some of these results are doubtful; see the notes after them.", "structure": {"cell": {"a": 8.651, "c": 21.001}, "sites": [["Cu", "3a", 0, 0, 0.0004], ["Cu", "3a", 0, 0, 0.4974], ["Ti", "3a", 0, 0, 0.14], ["Ti", "3a", 0, 0, 0.3578], ["Ti", "3a", 0, 0, 0.6382], ["Nb", "3a", 0, 0, 0.8565], ["P", "9b", 0.0021, 0.715, 0.248], ["P", "9b", 0.0387, 0.3725, 0.4123], ["O", "9b", 0.0083, 0.2017, 0.6863], ["O", "9b", -0.0096, 0.8107, 0.1887], ["O", "9b", 0.0249, 0.1887, 0.4174], ["O", "9b", 0.0223, 0.832, 0.9167], ["O", "9b", 0.1456, 0.4779, 0.4722], ["O", "9b", 0.1497, 0.6736, 0.9748], ["O", "9b", 0.1639, 0.4835, 0.7468], ["O", "9b", 0.1678, 0.6978, 0.2429]], "relaxed_in": "r²SCAN+U (U = 1.4 eV on Ti)", "starting_structure": "a calculated one from the Materials Project"}, "values": {"electron_mass_mₑ": 27, "electron_masses_by_direction_mₑ": {"in the ab plane": "over 50", "along c": 13}, "electron_density_of_states_mass_mₑ": 16, "effective_density_of_conduction_states_at_300_K_per_cm3": 1.5e+21, "conduction_bottom_at": "near k = (0.48, −0.46, 0.56)", "distance_to_the_next_conduction_band_of_its_spin_eV": 0.01, "distance_to_the_conduction_bottom_of_the_other_spin_eV": 0.02, "hole_mass_mₑ": "over 50", "hole_masses_by_direction_mₑ": {"in the ab plane": "over 50", "along c": 33}, "hole_density_of_states_mass_mₑ": 12, "effective_density_of_valence_states_at_300_K_per_cm3": 1e+21, "valence_top_at": "zone-boundary point k = (0, 0, 1.5)", "distance_to_the_next_valence_band_of_its_spin_eV": 0.08, "distance_to_the_valence_top_of_the_other_spin_eV": 0.14}, "ground_state": {"method": "r²SCAN+U", "program": "dft", "energy_above_hull_meV_per_atom": 57, "magnetic_order": "ferromagnetic", "kind_of_order_is_decided_in_this_method": false}, "notes_on_the_results": {"notes": ["Electrons, whose edge lies at a point near k = (0.48, −0.46, 0.56): 59 mₑ in the ab plane and 13.0 along c, with a harmonic mean of 27.0. Their density-of-states mass, that of one band with both spins which would hold as many carriers as all their valleys do, is 15.5 mₑ. At the edge's own wavevector, the next band of its spin lies 0.07 eV higher. Among the states within 0.1 eV of the edge, that vertical distance falls to about 0.01 eV. The other spin's edge lies about 0.02 eV higher.", "Holes, whose edge lies at the zone-boundary point k = (0, 0, 1.5): 140 mₑ in the ab plane and 32.8 along c, with a harmonic mean of 66. Their density-of-states mass, that of one band with both spins which would hold as many carriers as all their valleys do, is 11.9 mₑ. At the edge's own wavevector, the next band of its spin lies 0.20 eV lower. Among the states within 0.1 eV of the edge, that vertical distance falls to about 0.08 eV. The other spin's edge lies about 0.14 eV lower.", "HSE06 puts the conduction bottom at zone-boundary point k = (0, 0.5, 1), so the electrons' masses may differ from these.", "HSE06 puts the valence top at zone-boundary point k = (0, 0.5, 1), so the holes' masses may differ from these.", "The gap of these bands, 0.51 eV, is well under HSE06's, 1.17, but HSE06 can overstate the gaps of such compounds, so either may be the nearer.", "The real crystal may be a metal, without these band edges.", "The remaining notes are on the crystal's structure and ground state.", "The magnetic order is undecided, since the lowest states are too close to rank with confidence. The spins lie 8.6 Å or more apart and hardly couple, so they would be paramagnetic at all but the lowest temperatures."], "on_the_method": {"known_error": "We have no test on magnets or on bands as narrow as its electrons' and holes', whose masses depend strongly on the functional and the U, and whose real carriers often hop as small polarons."}}, "run_times": {"this_property": ["r²SCAN+U single point with band energies, 6 runs (36 atoms, 98 k-points, spin-polarised): from 34 s (bands at 1 k-point) to 6.4 min (bands at 320 k-points) on 16 vCPUs (AMD EPYC), summing to 17 min.", "BoltzTraP2, band interpolation and Boltzmann transport (36 atoms, 22 bands, 219 irreducible k-points): 7 s on 4 vCPUs (AMD EPYC).", "Together these used 4.6 vCPU-hours."]}}